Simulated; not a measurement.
{"material": "amorphous Si₀.₆La₀.₄O₁.₈ on monolayer MoS₂", "family": "amorphous insulators on monolayer channels", "design": {"channel": "MoS2", "host": "Si", "guest": "La", "share": 0.4, "nitrogen": 0}, "what": "one periodic stack of amorphous Si₀.₆La₀.₄O₁.₈ and monolayer MoS₂, with two interfaces", "formula": "La16Mo12H8O76S24Si24", "method": "A stack is periodic, with one perfect trigonal prismatic sheet of 12 formula units between the two faces of a film of the insulator. The film was melted and quenched alone by the learned potential PET-MAD, with every mass set to 25 u, and four hydrogens on each face, which extra anions balance (two H₂O in an oxide). Restraints kept it within 21 Å, the anions apart, and each hydrogen on an anion near its face. That potential, with D3's dispersion, laid the sheet on the film and set the stack's height. Then r²SCAN+rVV10 relaxed its atoms for up to about eight steps at Γ, and r²SCAN at one other k-point lined up the sheet and the film's middle by the potentials at their atoms. The insulator's edges are medians over 6 cells of the glass alone, which PET-MAD quenched and r²SCAN relaxed. They are from PBE0 with 1/ε∞ of exact exchange, in one snapshot of PET-MAD's zero-point and 300 K vibrations. The sheet is cut from the 2H crystal, as r²SCAN+rVV10 relaxes that. Its edges are the free sheet's in HSE06, each moved as spin–orbit coupling moves r²SCAN's. The code is our DFT code, but for the crystal, the spin–orbit shifts and the glass's ε∞, which are VASP's.", "check_against_measurements": {"summary": "This method failed its check, against 20 barriers for holes by photoemission on MoS₂ and WS₂ of one or more layers. A change of insulator was 1.31 eV off (root mean square), where 0.5 was allowed and predicting no change gives 1.28. The values were 1.0 eV off, and the worst, one each of TiO₂ and ZnO, 2.5 eV. Three changes of channel on silica were 0.95 eV off, against 0.57. Six conduction edges by internal photoemission were from 0.4 eV too low to 1.4 eV too high. These figures are from before hydrogen was tethered to the anions in the melt. The channel's gap, which the barrier for electrons subtracts, is unchecked, as are the density, the permittivity and the bonds.", "properties": {}}, "caveats": ["The barriers rest on the dipoles of the film's faces, which the potential and the assumed amount of hydrogen set, and the standard errors leave that out. The potential feels no long-range field, and nothing keeps a film unpolarised. So a stack's barriers are for the film's middle, between faces whose own can differ by 2 eV. An insulator that is grown on a sheet may meet it quite differently, and its screening of the sheet's gap isn't included.", "A stack has a gap if r²SCAN gives it over 0.3 eV at its one k-point. The others are averaged in, and the mean is unsound if they are the majority.", "By our own rule, a cell is partly crystallised if its cations' strongest Bragg peak is over half a perfect crystal's. Glassy ones have 0.15 to 0.4 of it, and some lie between.", "The hybrid's gaps of these glasses can miss those of real films by about 2 eV either way. Silica's is 9.9 eV against a measured 8.9 (Afanas'ev and Stesmans, 2000).", "The quick quench leaves defects in some films, such as molecules of water, or silicon with under four anions."], "against_photoemission": "This very pair wasn't compared. In the check's SiO₂ on monolayer MoS₂, the insulator's conduction edge over the channel's valence edge is 1.41 eV above one group's measured value. In the check's SiO₂ on multilayer MoS₂, the insulator's conduction edge over the channel's valence edge is 0.97 eV above one group's measured value. This design may miss by another amount.", "this_stack": {"electron_barrier_ev": 3.177, "hole_barrier_ev": 2.088, "r2scan_gap_at_one_k_point_ev": 2.128}, "mean_of_all_stacks": {"electron_barrier_ev": 3.335, "hole_barrier_ev": 1.93, "percent_with_a_gap": 100.0}, "partly_crystallised": false, "strongest_bragg_peak_of_the_cations": 0.228, "closest_pair_across_without_hydrogen": {"atoms": "S–O", "angstrom": 3.05}, "hydrogens_on_no_anion": 0, "oxygens_with_two_or_more_hydrogens": 0, "silicons_with_under_four_anions": 0, "quench_ps": 15.0, "structure_from_learned_potential": {"lattice_angstrom": [[11.0, 0.0, 0.0], [-5.5, 9.526, 0.0], [0.0, 0.0, 26.33]], "sites_fractional": [["Mo", 0.1894, 0.6748, 0.0469], ["S", 0.8559, 0.3414, 0.9898], ["S", 0.8563, 0.3417, 0.1076], ["Mo", 0.3566, 0.0074, 0.0481], ["S", 0.0205, 0.6742, 0.9888], ["S", 0.0236, 0.6739, 0.1067], ["Mo", 0.1888, 0.174, 0.0489], ["S", 0.8552, 0.8404, 0.9899], ["S", 0.8551, 0.8403, 0.1083], ["Mo", 0.3562, 0.5078, 0.0479], ["S", 0.0222, 0.1732, 0.9897], ["S", 0.0218, 0.1746, 0.1077], ["Mo", 0.5237, 0.8407, 0.0475], ["S", 0.1889, 0.5064, 0.9886], ["S", 0.1899, 0.5105, 0.1059], ["Mo", 0.523, 0.3411, 0.0488], ["S", 0.1886, 0.0074, 0.9897], ["S", 0.1894, 0.0069, 0.1076], ["Mo", 0.6889, 0.6736, 0.0488], ["S", 0.3558, 0.3396, 0.9896], ["S", 0.3561, 0.3419, 0.1075], ["Mo", 0.8554, 0.0068, 0.0488], ["S", 0.5237, 0.6738, 0.989], ["S", 0.5219, 0.6745, 0.1071], ["Mo", 0.6894, 0.1739, 0.0486], ["S", 0.3575, 0.8424, 0.9883], ["S", 0.3578, 0.8401, 0.1056], ["Mo", 0.855, 0.5075, 0.0484], ["S", 0.5231, 0.1751, 0.9896], ["S", 0.5225, 0.174, 0.1076], ["Mo", 0.0216, 0.8401, 0.0486], ["S", 0.6884, 0.5073, 0.9897], ["S", 0.6892, 0.5075, 0.1077], ["Mo", 0.0224, 0.3409, 0.0483], ["S", 0.6906, 0.0077, 0.9893], ["S", 0.6883, 0.0066, 0.1074], ["Si", 0.6658, 0.7902, 0.5451], ["O", 0.0723, 0.3024, 0.4938], ["O", 0.0175, 0.6308, 0.4458], ["La", 0.122, 0.2303, 0.3245], ["Si", 0.0044, 0.2403, 0.4376], ["Si", 0.5309, 0.566, 0.745], ["La", 0.4899, 0.596, 0.3003], ["O", 0.8644, 0.4849, 0.3486], ["Si", 0.1026, 0.0025, 0.7205], ["Si", 0.4079, 0.7981, 0.5952], ["O", 0.6008, 0.0864, 0.725], ["Si", 0.3744, 0.9632, 0.4299], ["O", 0.1771, 0.3829, 0.2056], ["O", 0.8327, 0.1968, 0.5476], ["O", 0.3823, 0.1575, 0.5514], ["O", 0.3043, 0.6283, 0.5894], ["Si", 0.6237, 0.371, 0.7212], ["O", 0.3323, 0.803, 0.4467], ["Si", 0.9933, 0.248, 0.5507], ["O", 0.6309, 0.524, 0.7109], ["O", 0.66, 0.8436, 0.2794], ["O", 0.5997, 0.135, 0.6216], ["O", 0.6517, 0.3567, 0.7792], ["O", 0.0723, 0.9027, 0.5888], ["Si", 0.8864, 0.0853, 0.7147], ["O", 0.2485, 0.3232, 0.6887], ["O", 0.0038, 0.8697, 0.7568], ["Si", 0.8506, 0.5544, 0.4581], ["O", 0.7319, 0.3384, 0.6874], ["Si", 0.1379, 0.54, 0.604], ["O", 0.4592, 0.3299, 0.4503], ["O", 0.7705, 0.9383, 0.7452], ["Si", 0.1904, 0.5119, 0.2411], ["O", 0.2201, 0.1333, 0.7548], ["O", 0.9973, 0.0429, 0.6911], ["O", 0.4061, 0.8461, 0.6535], ["Si", 0.1061, 0.7149, 0.2349], ["O", 0.4578, 0.2588, 0.7023], ["O", 0.0879, 0.1614, 0.418], ["O", 0.2057, 0.6677, 0.8613], ["O", 0.6545, 0.8236, 0.3795], ["O", 0.2659, 0.9969, 0.4593], ["O", 0.3508, 0.8844, 0.5626], ["O", 0.0112, 0.4747, 0.7966], ["O", 0.5371, 0.0803, 0.4387], ["La", 0.9143, 0.8679, 0.2699], ["La", 0.4138, 0.8784, 0.286], ["Si", 0.6852, 0.1694, 0.6735], ["O", 0.8131, 0.1313, 0.6704], ["O", 0.214, 0.7105, 0.7649], ["Si", 0.7557, 0.541, 0.3563], ["Si", 0.9993, 0.8462, 0.818], ["La", 0.4658, 0.6945, 0.4306], ["O", 0.3768, 0.7016, 0.3512], ["O", 0.2561, 0.8396, 0.2081], ["O", 0.8401, 0.6269, 0.5113], ["O", 0.7724, 0.3859, 0.4582], ["La", 0.4479, 0.8459, 0.737], ["Si", 0.7074, 0.9354, 0.3314], ["O", 0.3365, 0.2046, 0.363], ["O", 0.5578, 0.8278, 0.5729], ["La", 0.7384, 0.2375, 0.3874], ["O", 0.022, 0.1037, 0.2465], ["La", 0.1654, 0.4532, 0.7308], ["O", 0.8604, 0.8579, 0.8332], ["O", 0.6715, 0.8183, 0.4843], ["O", 0.7514, 0.177, 0.8762], ["O", 0.083, 0.3803, 0.5877], ["O", 0.4161, 0.4744, 0.3805], ["O", 0.3475, 0.3538, 0.2724], ["O", 0.1353, 0.9651, 0.8477], ["O", 0.328, 0.9532, 0.369], ["O", 0.7862, 0.6175, 0.4136], ["O", 0.0444, 0.1333, 0.5668], ["Si", 0.7256, 0.5634, 0.5605], ["O", 0.6506, 0.3987, 0.5586], ["La", 0.1367, 0.7961, 0.5133], ["O", 0.4086, 0.4121, 0.7689], ["O", 0.6354, 0.8997, 0.8261], ["O", 0.0209, 0.3538, 0.3952], ["La", 0.873, 0.9166, 0.4265], ["Si", 0.3324, 0.2821, 0.7272], ["O", 0.8397, 0.1213, 0.4385], ["Si", 0.1039, 0.639, 0.8122], ["La", 0.9991, 0.7024, 0.6536], ["O", 0.9953, 0.6986, 0.8251], ["O", 0.351, 0.6429, 0.2441], ["Si", 0.2841, 0.0517, 0.3338], ["La", 0.1189, 0.5952, 0.3658], ["O", 0.9823, 0.7441, 0.2224], ["Si", 0.734, 0.846, 0.7981], ["O", 0.8768, 0.0151, 0.3389], ["O", 0.6032, 0.391, 0.362], ["O", 0.1074, 0.5462, 0.6643], ["O", 0.8108, 0.631, 0.612], ["La", 0.3593, 0.06, 0.6247], ["Si", 0.9835, 0.9631, 0.5598], ["La", 0.6284, 0.2026, 0.5278], ["O", 0.1741, 0.9407, 0.6841], ["O", 0.0871, 0.5643, 0.2169], ["O", 0.818, 0.8845, 0.5718], ["Si", 0.4544, 0.3515, 0.3911], ["O", 0.7439, 0.6434, 0.3159], ["O", 0.6402, 0.0364, 0.3321], ["O", 0.1528, 0.7347, 0.2947], ["O", 0.0145, 0.9491, 0.4998], ["O", 0.4406, 0.6316, 0.7212], ["O", 0.1412, 0.4491, 0.2986], ["O", 0.6354, 0.6811, 0.7861], ["O", 0.9589, 0.217, 0.753], ["La", 0.2581, 0.1917, 0.494], ["O", 0.117, 0.9909, 0.3277], ["La", 0.7875, 0.2629, 0.8001], ["O", 0.6172, 0.6245, 0.5515], ["O", 0.0635, 0.621, 0.579], ["O", 0.369, 0.0676, 0.2828], ["H", 0.0425, 0.1649, 0.2175], ["H", 0.2533, 0.9221, 0.1976], ["H", 0.3803, 0.288, 0.2667], ["H", 0.2482, 0.3601, 0.2171], ["H", 0.6566, 0.9435, 0.8594], ["H", 0.1801, 0.0584, 0.8338], ["H", 0.7605, 0.1978, 0.9119], ["H", 0.1655, 0.6467, 0.8947]]}, "structure_after_r2scan": {"lattice_angstrom": [[11.0, 0.0, 0.0], [-5.5, 9.526, 0.0], [0.0, 0.0, 26.33]], "sites_fractional": [["Mo", 0.2489, 0.705, 0.0423], ["S", 0.9148, 0.3708, 0.9835], ["S", 0.9154, 0.3714, 0.1024], ["Mo", 0.415, 0.0375, 0.0429], ["S", 0.0807, 0.7045, 0.9836], ["S", 0.0815, 0.7042, 0.1014], ["Mo", 0.2482, 0.2044, 0.043], ["S", 0.9147, 0.8709, 0.9834], ["S", 0.915, 0.8715, 0.1023], ["Mo", 0.4148, 0.5379, 0.0429], ["S", 0.0821, 0.2047, 0.9835], ["S", 0.0812, 0.2041, 0.1021], ["Mo", 0.5815, 0.8709, 0.0427], ["S", 0.2485, 0.5375, 0.9833], ["S", 0.2486, 0.5395, 0.1018], ["Mo", 0.5814, 0.3712, 0.0431], ["S", 0.2486, 0.0381, 0.9836], ["S", 0.248, 0.0374, 0.1023], ["Mo", 0.7484, 0.7045, 0.043], ["S", 0.4148, 0.371, 0.9837], ["S", 0.4144, 0.3713, 0.1025], ["Mo", 0.9153, 0.0378, 0.0427], ["S", 0.5817, 0.7041, 0.9835], ["S", 0.5815, 0.7045, 0.1023], ["Mo", 0.7485, 0.2047, 0.0431], ["S", 0.4157, 0.8718, 0.9831], ["S", 0.4155, 0.8706, 0.1019], ["Mo", 0.9143, 0.5371, 0.0428], ["S", 0.5815, 0.2047, 0.9838], ["S", 0.5816, 0.2043, 0.1024], ["Mo", 0.0813, 0.8715, 0.0428], ["S", 0.7476, 0.5374, 0.9836], ["S", 0.7485, 0.5378, 0.1024], ["Mo", 0.0819, 0.3715, 0.0429], ["S", 0.7485, 0.0379, 0.9839], ["S", 0.7484, 0.0375, 0.1022], ["Si", 0.6489, 0.7814, 0.5474], ["O", 0.056, 0.2961, 0.496], ["O", 0.0034, 0.6219, 0.4471], ["La", 0.1095, 0.2265, 0.326], ["Si", 0.9918, 0.2358, 0.439], ["Si", 0.5133, 0.5556, 0.7469], ["La", 0.478, 0.5893, 0.3006], ["O", 0.8494, 0.4769, 0.3501], ["Si", 0.0845, 0.9936, 0.7248], ["Si", 0.3908, 0.7843, 0.6003], ["O", 0.5858, 0.0805, 0.729], ["Si", 0.356, 0.9552, 0.4299], ["O", 0.1666, 0.3819, 0.2027], ["O", 0.8149, 0.183, 0.5494], ["O", 0.3631, 0.1366, 0.5517], ["O", 0.287, 0.6138, 0.5966], ["Si", 0.6025, 0.3612, 0.7215], ["O", 0.3154, 0.7954, 0.447], ["Si", 0.9764, 0.2379, 0.5528], ["O", 0.6065, 0.5114, 0.7097], ["O", 0.6488, 0.8376, 0.2801], ["O", 0.5806, 0.1244, 0.6245], ["O", 0.6333, 0.3529, 0.78], ["O", 0.0564, 0.8944, 0.5916], ["Si", 0.8688, 0.0778, 0.7184], ["O", 0.2299, 0.3159, 0.6932], ["O", 0.9861, 0.863, 0.7617], ["Si", 0.8366, 0.5464, 0.4596], ["O", 0.7136, 0.3282, 0.6898], ["Si", 0.1187, 0.5282, 0.6079], ["O", 0.439, 0.3218, 0.4511], ["O", 0.7557, 0.9347, 0.7506], ["Si", 0.1795, 0.5086, 0.2396], ["O", 0.2025, 0.1245, 0.7589], ["O", 0.9803, 0.0356, 0.6952], ["O", 0.391, 0.8377, 0.6581], ["Si", 0.0978, 0.714, 0.2323], ["O", 0.4363, 0.2456, 0.7044], ["O", 0.0738, 0.1538, 0.4206], ["O", 0.1759, 0.6548, 0.8687], ["O", 0.642, 0.8154, 0.38], ["O", 0.2439, 0.9853, 0.4585], ["O", 0.3307, 0.8659, 0.5663], ["O", 0.9908, 0.4671, 0.8014], ["O", 0.5181, 0.0734, 0.4395], ["La", 0.9063, 0.8633, 0.2714], ["La", 0.4035, 0.8732, 0.2857], ["Si", 0.6671, 0.1588, 0.6762], ["O", 0.7941, 0.12, 0.6732], ["O", 0.1948, 0.7019, 0.7714], ["Si", 0.7414, 0.5342, 0.3578], ["Si", 0.976, 0.8377, 0.8227], ["La", 0.4507, 0.6902, 0.4305], ["O", 0.3633, 0.6969, 0.3507], ["O", 0.249, 0.8375, 0.2053], ["O", 0.8259, 0.6172, 0.5132], ["O", 0.7567, 0.3775, 0.4599], ["La", 0.43, 0.8387, 0.7433], ["Si", 0.6957, 0.9289, 0.3323], ["O", 0.322, 0.1976, 0.3627], ["O", 0.5405, 0.8141, 0.5778], ["La", 0.721, 0.2296, 0.389], ["O", 0.0101, 0.1, 0.2474], ["La", 0.1486, 0.4468, 0.7349], ["O", 0.8373, 0.8493, 0.8376], ["O", 0.6541, 0.8142, 0.4868], ["O", 0.6942, 0.1084, 0.8653], ["O", 0.0629, 0.369, 0.5907], ["O", 0.3981, 0.4664, 0.3804], ["O", 0.3324, 0.3489, 0.2721], ["O", 0.1117, 0.9535, 0.8539], ["O", 0.3141, 0.9463, 0.3686], ["O", 0.7724, 0.6103, 0.4151], ["O", 0.0293, 0.1242, 0.5682], ["Si", 0.7093, 0.5539, 0.5618], ["O", 0.633, 0.3887, 0.5606], ["La", 0.1223, 0.7868, 0.515], ["O", 0.3939, 0.4022, 0.772], ["O", 0.5935, 0.8635, 0.8276], ["O", 0.0157, 0.351, 0.396], ["La", 0.8571, 0.9109, 0.4291], ["Si", 0.3138, 0.2722, 0.7307], ["O", 0.8259, 0.1192, 0.4392], ["Si", 0.0823, 0.6314, 0.8178], ["La", 0.9807, 0.6936, 0.6555], ["O", 0.9725, 0.69, 0.8299], ["O", 0.3406, 0.6385, 0.2439], ["Si", 0.2694, 0.0443, 0.3336], ["La", 0.1042, 0.5904, 0.3647], ["O", 0.9745, 0.7444, 0.2196], ["Si", 0.7097, 0.8323, 0.8013], ["O", 0.8649, 0.0095, 0.3404], ["O", 0.5875, 0.3857, 0.3631], ["O", 0.0836, 0.5336, 0.6681], ["O", 0.793, 0.6218, 0.6136], ["La", 0.3389, 0.0452, 0.6266], ["Si", 0.9668, 0.9531, 0.5619], ["La", 0.6131, 0.1937, 0.5293], ["O", 0.1552, 0.9318, 0.688], ["O", 0.0797, 0.5639, 0.214], ["O", 0.8015, 0.8757, 0.5741], ["Si", 0.4374, 0.3442, 0.3917], ["O", 0.7329, 0.6376, 0.3169], ["O", 0.6268, 0.0287, 0.3334], ["O", 0.1398, 0.7305, 0.2926], ["O", 0.9971, 0.9372, 0.502], ["O", 0.4207, 0.6226, 0.7267], ["O", 0.1265, 0.4435, 0.2966], ["O", 0.6265, 0.6684, 0.7862], ["O", 0.9399, 0.2128, 0.7554], ["La", 0.2405, 0.1799, 0.4955], ["O", 0.1019, 0.9836, 0.3289], ["La", 0.7687, 0.261, 0.7997], ["O", 0.6023, 0.616, 0.5521], ["O", 0.0486, 0.6114, 0.5815], ["O", 0.3509, 0.0581, 0.2819], ["H", 0.0316, 0.1643, 0.2194], ["H", 0.2524, 0.9265, 0.2014], ["H", 0.3658, 0.2837, 0.2662], ["H", 0.2333, 0.3548, 0.2156], ["H", 0.6316, 0.9594, 0.8455], ["H", 0.1556, 0.0497, 0.8429], ["H", 0.7084, 0.1068, 0.9014], ["H", 0.1394, 0.6652, 0.9007]]}, "definitions": "The barrier for holes is the channel's valence edge less the insulator's, and that for electrons is the insulator's conduction edge less the channel's. By our own rule, the glass's valence edge passes over one filled level for every 20 anions, which in oxides usually puts it 0.2 to 0.7 eV under the highest, and with nitrogen can put it further. Its conduction edge passes over up to as many empty levels that are spread over fewer than ten atoms.", "run_times": ["r²SCAN and HSE06 on the channel in our DFT code, 2 runs (3 to 12 atoms): 8 to 30 s each on 16 vCPUs (AMD EPYC, Intel Xeon).", "melt, quench and vibrations of the glass with PET-MAD, 6 runs (112 atoms): 1,949 to 2,708 s each on 4 vCPUs (AMD EPYC).", "r²SCAN relaxation of the glass in our DFT code, 6 runs (112 atoms): 209 to 543 s each on 16 vCPUs (AMD EPYC).", "levels of the glass in our DFT code, once with HSE06 and twice with dielectric-dependent PBE0, 6 runs (112 atoms): 307 to 638 s each on 16 vCPUs (AMD EPYC).", "melt and quench of the film with PET-MAD, 16 runs (124 atoms): 899 to 2,274 s each on 4 vCPUs (AMD EPYC, Intel Xeon).", "relaxation of the sheet on the film with PET-MAD and D3, 16 runs (160 atoms): 466 to 1,308 s each on 4 vCPUs (AMD EPYC).", "r²SCAN+rVV10 relaxation of the stack in our DFT code, 16 runs (160 atoms): 60 to 204 s each on 16 vCPUs (AMD EPYC, Intel Xeon)."]}